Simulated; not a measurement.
{"formula": "Ti3Nb2Si4", "space_group": "P2_1/c", "property": "relaxed structure and formation energy", "method": {"name": "r²SCAN", "program": "dft", "known_error": "On alloys and other crystals with few anions or none in our tests, it missed measured formation enthalpies by 0.05 eV per atom and volumes by 1.5% on average. Its competing phases and elements may have used any of our builds. Put on one zero, their energies agreed within 0.13 meV per atom in nine of ten, but about one magnetic run in fifty ended in another state."}, "notes": ["A learned potential took the relaxation's first steps, and DFT finished it. No distortion of lower symmetry was looked for, except any that an order of spins or orbitals brings, so the crystal may be unstable against one.", "The hull is built from a list of measured and predicted phases of these elements, in the same method. Most of those were relaxed by a learned potential and then loosely by DFT, which in a few left the potential's cell as it was.", "In our tests the cohesive energies of 22 transition metals missed by 0.4 eV per atom on average, and a compound carries its elements' errors in proportion.", "A label such as Ti1 counts that element's sites, in the structure's order.", "The formation energy is relative to ω-Ti (lower in r²SCAN than its usual form), bcc Nb and diamond Si."], "caution": "Some of these results are doubtful; see the notes after them.", "structure": {"cell": {"a": 6.669, "b": 6.657, "c": 6.479, "beta": 109.17}, "sites": [["Ti", "2a", 0, 0, 0], ["Ti", "4e", 0.25, 0.1777, 0.7554], ["Nb", "4e", 0.3107, 0.672, 0.9421], ["Si", "4e", 0.0118, 0.6267, 0.1314], ["Si", "4e", 0.426, 0.0343, 0.1483]], "relaxed_in": "r²SCAN", "before_relaxation": {"source": "a calculated one from the Alexandria database", "space_group": "P2_1/c", "cell": {"a": 6.695, "b": 6.681, "c": 6.498, "beta": 109.24}, "sites": [["Ti", "2a", 0, 0, 0], ["Ti", "4e", 0.2501, 0.1777, 0.7554], ["Nb", "4e", 0.3118, 0.6715, 0.9435], ["Si", "4e", 0.0124, 0.6272, 0.1321], ["Si", "4e", 0.4255, 0.0341, 0.1489]]}}, "values": {"formation_energy_eV_per_atom": -0.818, "energy_above_hull_meV_per_atom": 6, "cohesive_energy_eV_per_atom": 5.88, "band_gap_eV": 0.0, "states_at_fermi_level_per_eV_per_atom": 0.2, "unenhanced_sommerfeld_coefficient_mJ_per_K2_per_mol_of_atoms": 0.48, "density_g_per_cm3": 5.4, "volume_Å3_per_atom": 15.09, "magnetic_order": "none", "dimensions_of_bonding": 3, "is_polar": false, "nearest_neighbours_Å": {"Si–Si": 2.36, "Ti–Si": 2.46, "Nb–Si": 2.66}, "neighbours": {"Ti1": "6 Si (2 at 2.56, 2 at 2.62 and 2 at 2.69 Å), 4 Ti (2 at 2.88 and 2 at 2.90 Å) and 4 Nb (2 at 3.12 and 2 at 3.15 Å)", "Ti2": "6 Si at 2.46 to 2.61 Å, 4 Ti (1 at 2.88, 1 at 2.90 and 2 at 3.38 Å) and 6 Nb at 3.11 to 3.56 Å", "Nb": "7 Si at 2.66 to 2.85 Å, 8 Ti at 3.11 to 3.56 Å and 3 Nb (1 at 3.31 and 2 at 3.40 Å)", "Si1": "1 Si at 2.36 Å, 5 Ti at 2.47 to 2.62 Å and 3 Nb (2 at 2.68 and 1 at 2.85 Å)", "Si2": "4 Ti at 2.46 to 2.69 Å, 1 Si at 2.47 Å and 4 Nb (1 at 2.66, 1 at 2.74 and 2 at 2.81 Å)"}, "lowest_mixture_of_other_formulas": [{"formula": "TiNb2Si2", "space_group": "P4/mbm", "share_of_atoms": 0.556, "formation_energy_eV_per_atom": -0.817, "structure_is_from": "OQMD"}, {"formula": "TiSi", "space_group": "Pnma", "share_of_atoms": 0.444, "formation_energy_eV_per_atom": -0.796, "structure_is_from": "the Materials Project"}], "energy_above_that_mixture_meV_per_atom": -10}, "notes_on_the_results": {"notes": ["The states at the Fermi level are averaged over about 0.1 eV. Its bands overlap so little that this average may be what gives it most of them, so they and the Sommerfeld coefficient are only rough.", "The crystal lies 6 meV per atom above another structure of this formula, one built by analogy with a form of Tb₂Ti₃Si₄, in space group P4_12_12. That structure has a formation energy of −0.824 eV per atom and 15.1 Å³ per atom, and is listed with 36 atoms in its primitive cell. On its own mesh of k-points, that structure's gap is zero in r²SCAN.", "The relaxed crystal is itself among the listed phases, one from Alexandria.", "No lower state came from starting with parallel spins.", "It has no gap, as the valence and conduction bands overlap, by at least 0.18 eV."]}, "run_times": {"relaxation_and_ground_state": ["The learned potential PET-MAD, first guess at the structure, which DFT may not use (18 atoms): 17 s on 4 vCPUs (AMD EPYC).", "r²SCAN single point, 5 runs (18 atoms): from 16 s (128 k-points, light settings) to 90 s (128 k-points, spin-polarised, light settings) on 4 vCPUs, summing to 3.2 min.", "r²SCAN relaxation (18 atoms, 144 k-points, 6 steps): 45 s on 4 vCPUs (Intel Xeon 6975P-C).", "r²SCAN single point with band energies, 3 runs (18 atoms, 150 k-points): from 38 s (bands at 86 k-points) to 2.1 min (bands at 75 k-points) on 4 vCPUs, summing to 3.6 min.", "Together these used 32 vCPU-minutes."]}}